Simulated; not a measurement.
{"formula": "Zr3IrAu2Zn3", "space_group": "P-62m", "property": "plasma frequency and Fermi velocity", "method": {"name": "r²SCAN", "program": "The DFT code and BoltzTraP2 26.3.1", "known_error": "In our tests on 28 metals, its plasma frequencies missed the measured ones by 13% in the median and were mostly too high, most of all in the magnets Fe and FeSn, at 1.7 and 2.6 times the measured."}, "notes": ["BoltzTraP2 interpolated the bands from 132 irreducible k-points. The sums over the Fermi surface are at 300 K, without spin–orbit coupling. The plasma frequency is Drude's, unscreened. All electrons are taken to have one mean free path λ, which isn't calculated. Correlations that make electrons heavier are left out."], "structure": {"cell": {"a": 7.49, "c": 3.252}, "sites": [["Zr", "3f", 0.3684, 0, 0], ["Ir", "1a", 0, 0, 0], ["Au", "2d", "1/3", "2/3", 0.5], ["Zn", "3g", 0.717, 0, 0.5]], "relaxed_in": "r²SCAN", "starting_structure": "a calculated one from the Open Quantum Materials Database"}, "values": {"plasma_frequency_eV": 3.02, "rms_fermi_velocity_1e5_m_per_s": 3.49, "resistivity_times_mean_free_path_1e-16_ohm_m2": 21.7, "lowest_plasma_frequency_eV": 2.28, "highest_plasma_frequency_eV": 4.13, "resistivity_times_mean_free_path_along_best_axis_1e-16_ohm_m2": 11.3, "resistivity_times_mean_free_path_along_worst_axis_1e-16_ohm_m2": 40.3}, "ground_state": {"method": "r²SCAN", "program": "dft", "energy_above_hull_meV_per_atom": 78, "magnetic_order": "none"}, "notes_on_the_results": {"notes": ["The plasma frequency is 2.28 eV in the ab plane and 4.13 along c, with a root mean square of 3.02. On their own k-mesh, these sums have 0.50 states per eV and atom at the Fermi level.", "The resistivity times λ is 40.3 × 10⁻¹⁶ Ω m² in the ab plane and 11.3 along c, with a harmonic mean of 21.7."]}, "run_times": {"this_property": ["r²SCAN single point with band energies, 2 runs (9 atoms, 324 k-points): 24 s (bands at 64 k-points) and 35 s (bands at 132 k-points) on 4 vCPUs (Intel Xeon).", "r²SCAN single point with band energies (9 atoms, 324 k-points, bands at 320 k-points): 57 s on 16 vCPUs (Intel Xeon).", "BoltzTraP2, band interpolation and Boltzmann transport, 2 runs (9 atoms): 4 s (6 bands, 64 irreducible k-points) and 4 s (7 bands, 132 irreducible k-points) on 4 vCPUs (AMD EPYC).", "Together these used 20 vCPU-minutes."]}}